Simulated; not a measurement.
{"fragment": "CH3CCHC", "formula": "C4H4", "face": "Ni₂Al₃(10-11)", "about": "Part of a network of reactions for the thermal atomic layer deposition of Ni2Al3 on itself. The slab was cut from the crystal at rev-vdW-DF2's lattice (a = 4.023, c = 4.895 Å), and is 8.5 Å thick, with its lowest 56% of atoms held and Al outermost. In rev-vdW-DF2 it had the lowest surface energy of 27 endings of 9 low-index faces that aren't polar, each in its smallest cell, at chemical potentials midway between those of the film's equilibria with its two neighbouring solids. In rev-vdW-DF2's tests of this slab with Cl, CO and an adatom, a finer k-mesh than the energies' moved an energy of adsorption by up to 0.01 eV (0.9%), a wider cell (where the site was the same) by 0.01 eV (0.9%), and more held layers by 0.04 eV (2.9%), where the percentages are of those energies' mean size.", "method": "Plane-wave PAW DFT. rev-vdW-DF2 made the structures and vibrations, from starts that learned potentials proposed, and r²SCAN+rVV10, optB88-vdW and RPBE are single points on those structures. optB88-vdW is close kin to rev-vdW-DF2, so their agreement shows little, and RPBE has no dispersion, so it binds large fragments too weakly. A star marks what is adsorbed. Each fragment is alone in its cell on a clean face, where a film that grows is crowded and rough. Energies are electronic, with no zero-point energy unless they say so. The slab is Al60Ni30, with its lowest 50 atoms held, in a cell of 1.21 nm² by 25 Å, with a dipole correction. Its k-mesh is 2×2 shifted for structures and 3×3 for energies, which are extrapolated from a Gaussian smearing of 0.2 eV. Each energy had a search for lower electronic states. rev-vdW-DF2's also tested for a magnet, and the other methods have spin only where it found one. Free molecules and solids were relaxed in rev-vdW-DF2 too, in cells and meshes of their own, and each method has one cutoff for them and the slab. Atoms count as bonded within 1.22 times the sum of their covalent radii plus 0.1 Å, and hollows of different stacking aren't told apart. Wavenumbers are with the slab held still, so by the reduced mass the stretch of a bond to one of its atoms is too low, by up to about half where that atom is much the lighter.", "search": "The learned potential PET-MAD relaxed 112 starts, which were made by docking it at random sites. It then tried 64 changes to the lowest. Another learned potential relaxed 144 more starts. DFT relaxed 2 of the proposed structures.", "known_errors": ["Against 9 binding energies of H, O and small molecules on Ru, Rh and Ir, derived from measurements, the mean absolute error was 0.33 eV (29% of the mean size) in rev-vdW-DF2, 0.49 (43%) in r²SCAN+rVV10, 0.33 (29%) in optB88-vdW and 0.29 (25%) in RPBE. In rev-vdW-DF2, all of them were too strong. RPBE's error is mostly that of NH₃ and two alkanes, which it binds too weakly or not at all. In rev-vdW-DF2, 7 differences between them of over 0.2 eV (0.61 on average) were 25% off, and 100% had the right sign. So rev-vdW-DF2 missed our pass mark (0.2 eV and 25%, with differences under 50% off and 85% right in sign). Trends between faces are barely tested. No measured case had a halogen, a precursor or a large ligand, or was on Mo or a compound.", "A random 75 early fragments were searched again, about three times as hard and from another seed. In rev-vdW-DF2 that found a state over 0.1 eV lower (3% of a mean formation energy) in 6 of them, by at most 0.8 eV. The larger ones among them had had about 50 to 65 starts on PET-MAD, where later ones have 112."], "first_starts_that_became_something_else_on_PET-MAD": {"cyclo[C(CH3)CCH]*": 5}, "formation_energy_eV": {"reaction": "4 CH4(g) → CH3CCHC* + 6 H2(g)", "rev-vdW-DF2": 3.59, "r²SCAN+rVV10": 4.03, "optB88-vdW": 3.45, "RPBE": 4.56, "range": "1.11 eV, 28% of their mean size (0.58 eV without RPBE)", "signs": "agree"}, "in_rev-vdW-DF2": {"bonded": "C to 4 Al; C to 1 Al (×2)", "bonds_to_the_slab_Å": {"C1–Al(s)": [1.98, 2.06, 2.06, 2.35], "C2–Al(s)": [2.52], "C4–Al(s)": [1.98]}, "own_bonds_Å": {"C1–C2": 1.5, "C2–H3": 1.1, "C2–C4": 1.36, "C4–C5": 1.5, "C5–H6": 1.1, "C5–H7": 1.1, "C5–H8": 1.1}, "bader_charge_e": -2.9, "bader_charges_e": {"C1": -2.15, "C2": -0.08, "H3": 0.0, "C4": -0.68, "C5": 0.04, "H6": -0.01, "H7": -0.01, "H8": -0.01}, "work_function_eV": {"clean": 3.87, "with_it": 4.0}, "largest_move_of_a_slab_atom_Å": 0.5, "poses_and_their_eV_above_it_on_the_structures_mesh": [["C to 4 Al; C to 1 Al (×2)", 0.0], ["C to 4 Al; C to 1 Al (×2)", 0.36]], "structure_Å": "C1 0.00 0.00 0.95; C2 0.36 0.60 2.27; H3 0.05 0.08 3.20; C4 1.06 1.76 2.27; C5 1.50 2.49 3.50; H6 1.19 1.98 4.42; H7 1.10 3.52 3.53; H8 2.60 2.60 3.53; Al(s) -1.45 1.06 -0.06; Al(s) 1.62 -0.77 -0.06; Al(s) 1.16 1.94 0.30; Al(s) -0.92 -1.54 0.12"}, "run_times": ["a search for a fragment's poses with the learned potential PET-MAD (98 atoms): 725 s on 16 vCPUs (AMD EPYC).", "relaxations with a learned potential, and not DFT (98 atoms): 23 s on one shared H100.", "rev-vdW-DF2 relaxation of a slab, 3 runs (90 to 98 atoms): 31 to 127 s each on 16 vCPUs (AMD EPYC, Intel Xeon).", "rev-vdW-DF2 single point on a slab, with a search for lower electronic states, 3 runs (90 to 98 atoms): 43 to 977 s each on 16 vCPUs (Intel Xeon).", "r²SCAN+rVV10 single point on a slab, with a search for lower electronic states, 2 runs (90 to 98 atoms): 135 to 258 s each on 16 vCPUs (AMD EPYC, Intel Xeon).", "optB88-vdW single point on a slab, with a search for lower electronic states, 2 runs (90 to 98 atoms): 32 to 55 s each on 16 vCPUs (AMD EPYC, Intel Xeon).", "RPBE single point on a slab, with a search for lower electronic states, 2 runs (90 to 98 atoms): 42 to 80 s each on 16 vCPUs (AMD EPYC, Intel Xeon).", "rev-vdW-DF2 force constants of an adsorbate by finite differences in the DFT code, 2 runs (98 atoms): 247 to 973 s each on 16 vCPUs (AMD EPYC, Intel Xeon)."]}